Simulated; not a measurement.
{"formula": "PtS", "space_group": "P4_2/mmc", "property": "band gap's change with temperature", "method": {"name": "the non-adiabatic theory of Allen, Heine and Cardona, with r²SCAN's electrons and harmonic phonons from displaced atoms in a supercell, and a learned potential's thermal expansion", "program": "VASP 6.6.1, with our DFT code for the Born charges, the electronic permittivity and the expansion's effect on the gap; UPET 0.3.1 for the learned potentials; phonopy 4.13.0 to test the phonons; and our own scripts for the force constants, the longest polar waves, Fröhlich's estimate and the expansion", "known_error": "In our tests on tetrahedral group IV, III–V and II–VI semiconductors, 12 slopes near 300 K were typically 12% off measurement, mostly too gentle, and 15 zero-point shifts 40% off (most against the values in Miglio et al., arXiv:2011.12765), mostly too large in size, but other crystals may err far more: in LiH the method missed nearly all of the gap's measured fall from 0 to 300 K."}, "notes": ["Each shift, and each change of the cell, is from the static crystal, whose atoms are at rest. A band edge's shift is positive upward in energy. The edges' wave vectors are the ground state's, and a real or warm crystal may order its valleys otherwise. Excitons, spin–orbit coupling and the phonons' anharmonicity are left out.", "The thermal expansion is by the quasi-harmonic approximation to first order, in the learned potential PET-OMAD, on a structure that the potential relaxed and DFT didn't. Its strains are put on the cell that is given, and DFT gives their effect on the gap.", "Such potentials' expansions are typically 10 to 20% off measurement, and sometimes far more, and they often err on which axis expands more.", "The phonons were calculated in one supercell, of 64 atoms and with one wave vector for its electrons, and interpolated to a mesh of 32×32×18, with a correction for longer polar waves.", "With Pt, spin–orbit coupling can change an edge and its shift.", "Fröhlich's binding, αħω, is what the field of the polar phonons alone would give a carrier at its band edge, and is only for comparison. Its mass is the square of the mean of √m over directions and over the edge's bands, a polar phonon's energy from the edge.", "The gap at 300 K is the ground state's gap without spin–orbit coupling plus the shift, so it has that gap's error."], "caution": "The crystal's structure or ground state is in some doubt; see the notes after the results.", "structure": {"cell": {"a": 3.495, "c": 6.112}, "sites": [["Pt", "2c", 0, 0.5, 0], ["S", "2e", 0, 0, 0.25]], "relaxed_in": "r²SCAN", "starting_structure": "a measured one from the Crystallography Open Database"}, "values": {"slope_at_300_K_meV_per_K": -0.3, "zero_point_shift_meV": -50, "shift_at_300_K_meV": -115, "change_from_0_to_300_K_meV": -65, "band_gap_at_300_K_in_r²SCAN_eV": 0.67, "by_vibrations_at_a_fixed_lattice": {"slope_at_300_K_meV_per_K": -0.19, "zero_point_shift_meV": -29, "shift_at_300_K_meV": -72}, "by_thermal_expansion": {"slope_at_300_K_meV_per_K": -0.11, "zero_point_shift_meV": -22, "shift_at_300_K_meV": -43}, "valence_edge_at_a_fixed_lattice": {"at": "M", "slope_at_300_K_meV_per_K": 0.03, "zero_point_shift_meV": 7, "shift_at_300_K_meV": 14}, "conduction_edge_at_a_fixed_lattice": {"at": "M", "slope_at_300_K_meV_per_K": -0.16, "zero_point_shift_meV": -22, "shift_at_300_K_meV": -58}, "frohlich_coupling": {"hole": 0.16, "electron": 0.18}, "frohlich_binding_meV": {"hole": 3, "electron": 3}, "frohlich_mass_m_e": {"hole": 1.1, "electron": 1.1}, "mean_electronic_permittivity": 12.8, "mean_static_permittivity": 13.7, "mean_polar_phonon_meV": 16, "mean_phonon_meV": 31, "rms_displacement_along_one_axis_pm": {"S": {"0 K": 4.1, "300 K": 7.1}, "Pt": {"0 K": 3.0, "300 K": 7.2}}, "volume_change_in_a_learned_potential_percent": {"0 K": 0.46, "300 K": 0.77}, "axes_change_at_300_K_in_a_learned_potential_percent": {"a": 0.2, "c": 0.37}}, "measured": ["Measured: band gap 0.64 eV (thermal gap).", "Measured: optical gap 0.8 eV (300 K, direct).", "Measured: optical gap 0.8 eV (298 K)."], "ground_state": {"method": "r²SCAN", "program": "our DFT code", "energy_above_hull_meV_per_atom": 0, "band_gap_eV": 0.79, "band_gap_with_spin_orbit_eV": 0.7, "magnetic_order": "none"}, "notes_on_the_results": {"notes": ["A second learned potential, PET-MAD, gives its own expansion, likewise of a structure that it relaxed, which moves the gap by −14 meV at 0 K and −16 meV at 300 K, with a slope of −0.028 meV/K.", "Halving that mesh moves the shifts at 0 and 300 K by 1 and 0 meV, and the slope by 0.01 meV/K.", "In VASP's runs for the vibrations, the gap between the wave vectors of the ground state's edges is 0.70 eV before any shift.", "The remaining notes are on the crystal's structure and ground state.", "Learned potentials relaxed some other structures of this formula and put them higher, and DFT didn't calculate them, so one may still be lower.", "At its size, the gap in r²SCAN is typically 20 to 40% too narrow, by our tests, and can be under half the real one."]}, "run_times": {"this_property": ["Our DFT code, r²SCAN DFPT permittivity and Born charges with their ground state (4 atoms, 486 k-points, 800-point k-mesh for the field's response in a reduced basis): 3.7 min on 4 vCPUs (Intel Xeon).", "The learned potential PET-OMAD, relaxation, and quasi-harmonic phonons in supercells (4-atom unit cell): 71 s on 4 vCPUs (Intel Xeon).", "Our DFT code, r²SCAN single point, 7 runs (4 atoms, 486 k-points): 4 to 5 s each on 4 vCPUs (Intel Xeon), summing to 32 s.", "Our DFT code, r²SCAN single point with band energies, 10 runs (4 atoms, 294 k-points): from 4 s (bands at 60 k-points) to 6 s (bands at 7 k-points) on 4 vCPUs, summing to 48 s.", "The learned potential PET-MAD, relaxation, and quasi-harmonic phonons in supercells (4-atom unit cell): 70 s on 4 vCPUs (Intel Xeon)."]}}